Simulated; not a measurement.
{"formula": "Y4Ga3", "space_group": "R-3", "property": "magnetic ground state among collinear orders", "method": {"name": "r²SCAN", "program": "dft", "known_error": "On metals with no moment on V to Ni or in an f shell in our tests, it told rightly whether a magnet has a net moment or is an antiferromagnet in 4 of 7, gave moments to 7 of 18 that have no magnetic order, and made weak magnets' moments several times too large. Its competing phases and elements may have used any of our builds. Put on one zero, their energies agreed within 0.13 meV per atom in nine of ten, but about one magnetic run in fifty ended in another state."}, "notes": ["The moments are spins alone, and a site's is that within a sphere whose radius is about 0.4 of its atom's shortest bond.", "A label such as Y1 counts that element's sites, in the structure's order."], "caution": "Some of these results are doubtful; see the notes after them.", "values": {"magnetic_order": "antiferromagnetic", "kind_of_order_is_decided_in_this_method": false, "net_moment_μB_per_formula_unit": 0.0, "site_moments_μB": {"Y1": [0.28, -0.28], "Y3": [0.04, -0.04], "Ga": [0.03, -0.03]}, "list_of_orders": [{"order": "the ground state's order (spins opposed in all of the Y1–Y1 pairs at 6.47 Å)", "energy_meV_per_magnetic_atom": -8.7}, {"order": "no moments", "energy_meV_per_magnetic_atom": 0}]}, "structure": {"cell": {"a": 13.463, "c": 6.472}, "sites": [["Y", "3a", 0, 0, 0], ["Y", "3b", 0, 0, 0.5], ["Y", "18f", 0.0566, 0.2588, 0.1741], ["Ga", "18f", 0.0479, 0.2184, 0.712]], "relaxed_in": "r²SCAN", "starting_structure": "a calculated one from the Alexandria database"}, "ground_state": {"method": "r²SCAN", "program": "dft", "energy_above_hull_meV_per_atom": 136}, "notes_on_the_results": {"notes": ["A second start reached a lower form with another magnetic state, so the kind of order isn't decided.", "By their coarse meshes of k-points, the list's energies can be several meV off.", "Started from a learned potential's guess instead, DFT relaxes the crystal into another form, with space group R-3 and 25.44 Å³ per atom, which is 49 meV per atom lower, and which the energy above the hull doesn't count. That form has no moments.", "Spins are opposed in all of the Y1–Y1 pairs at 6.47 Å and in all at 8.07 Å. The spins form alternating (001) layers, 2.2 Å apart. Only some starts reach its moments, and DFT often gives such a metal moments that the real one lacks, so this one's may not be real.", "This is the lowest state found from six collinear starts. The list's distances and energies, per magnetic atom, are from rougher runs with fewer k-points, on the structure relaxed from parallel spins. With the full k-points, and relaxed only where that promised a gain, this state lies 8.8 meV per magnetic atom below the state without moments. Relaxing this order promised next to no gain, so its structure is the one to which the parallel start relaxed. The atoms that count as magnetic here are 1/8 of the Y."]}}